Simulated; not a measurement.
{"formula": "Ca2IrAg", "space_group": "P4/mmm", "property": "optical response and colour of a metal", "method": {"name": "r²SCAN", "program": "dft", "known_error": "In our tests on 21 metals, its reflectance near 633 nm missed the measured one by 4 percentage points in the median, but by 19 to 28 in copper, TiN and AuAl₂, and in an earlier test by 38 in VN."}, "notes": ["The spectrum is that of independent particles, without local fields or spin–orbit coupling. The free electrons' damping isn't calculated, but taken as 0.1 eV. The transitions between bands are smeared by 0.1 eV, and their lifetimes, which would smooth peaks and dips, are left out.", "A reflectance is a flat surface's at normal incidence, and the colour is that of its mirror reflection in daylight. They and ε are means over polarisations. The film is free-standing and has that mean ε, and the sunlight is AM1.5G. The sphere is far smaller than the wavelength, and a value for a range is a mean over photon energy.", "r²SCAN puts the filled d bands of Ag too high, so any transitions from them begin too low, in a true metal by some tenths of an eV.", "The lowest plasmon is taken as the first energy at which ε₁ rises through zero with an ε₂ under 2, or under 5 if that zero is sharp. The strongest peak of energy loss can lie far higher. Over 8 eV ε₁ often grazes zero, so the plasmon can be many eV wide, and another zero could have counted. Its energy hasn't been tested against measurement."], "structure": {"cell": {"a": 3.417, "c": 7.544}, "sites": [["Ca", "2g", 0, 0, 0.2209], ["Ir", "1c", 0.5, 0.5, 0], ["Ag", "1d", 0.5, 0.5, 0.5]], "relaxed_in": "r²SCAN", "starting_structure": "a calculated one from the Alexandria database"}, "values": {"unscreened_plasma_energy_of_free_electrons_eV": 4.54, "polarisation_of_plasmon_and_onset": "none, as they are those of the mean ε", "lowest_plasmon_eV": 11.08, "interband_onset_eV": null, "reflectance_percent": {"450 nm": 56, "550 nm": 67, "633 nm": 73, "650 nm": 74}, "permittivity_at_633_nm": {"ε1": -14, "ε2": 11}, "interband_ε2": {"0.5 eV": 42, "0.75 eV": 38, "1 eV": 41, "1.25 eV": 38, "1.5 eV": 30, "2 eV": 11, "3 eV": 4.9, "5 eV": 5.7}, "plasmonic_quality_−ε1/ε2_at_633_nm": 1.2, "colour_CIELAB": {"L*": 86, "a*": 2, "b*": 9, "C*": 10}, "sunlight_absorbed_by_an_opaque_piece_percent": 32, "daylight_through_a_10_nm_film_percent": 39, "width_of_hyperbolic_range_eV": 0.0, "absorption_of_a_small_sphere_in_water_um2_per_um3": {"400 to 700 nm": 32, "700 to 1350 nm": 3.6}, "mean_interband_ε2_from_800_to_2500_nm": 38}, "ground_state": {"method": "r²SCAN", "program": "dft", "energy_above_hull_meV_per_atom": 97, "magnetic_order": "none"}, "notes_on_the_results": {"notes": ["The free electrons' plasma energy is 4.54 eV (4.6 across c and 4.5 along c). The mean ε₁ first rises through zero at 4.04 eV, but with an ε₂ of 3.7 that is too damped to count as a plasmon. With such a loss a zero counts only if its width is under a fifth of its energy, and this one's width is 1.71 eV. The lowest zero that is sharp, or has little loss, is the plasmon at 11.08 eV.", "Up to 8 eV, the mean ε₂ of the transitions between bands has a local peak of 6.4 at 5.6 eV. It is already over 1 at 0.3 eV, the lowest energy that is looked at, so no onset is given. A clear window, in which it stays under 1 just above the plasmon, is looked for only where the plasmon lies under 5 eV.", "Between 0.5 and 5 eV, a small sphere of it in water absorbs with its most prominent peak at 3.32 eV, where its cross-section for each volume is 74 μm² per μm³ and ε is −2.3 + 4.1i for the polarisation that absorbs most. The sphere's plasmon needs ε₁ near −3.5 and a small ε₂.", "From 0.87 eV to 1.39 eV, ε₁ is negative for one polarisation and positive for another, and that is the widest of several such stretches. But to count as hyperbolic it has to be larger in size than ε₂ in both, and no such range is 0.05 eV wide. Within that stretch it comes nearest at 1.21 eV, where ε is −26 + 42i across c and 23 + 36i along c."]}, "run_times": {"this_property": ["r²SCAN single point with independent-particle optics (4 atoms, 648 k-points, 324-point k-mesh for the optics, 70 bands, k·p interpolation between the k-points): 34 s on 4 vCPUs (Intel Xeon)."]}}